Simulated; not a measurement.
{"formula": "Bi3ScS6", "space_group": "R-3", "property": "Bader charges", "method": {"name": "r²SCAN+rVV10, with Bader's analysis of the density", "program": "our DFT code", "known_error": "In our tests on over 100 crystals, our DFT code's and VASP's mean charges of an element differed by 0.01 e in the median, and by about 0.3 e at most, in perchlorates, where our DFT code's match a calculation with all the electrons."}, "notes": ["A Bader charge is not an oxidation state: in a salt it's usually smaller, and in an alloy it also counts how the atoms share the space.", "Our own script averages the atoms' charges, and gives any maximum of the density on a bond between two like atoms of a non-metal or metalloid to those atoms.", "The values leave out spin–orbit coupling.", "The remaining notes are on the crystal's structure and ground state.", "Without spin–orbit coupling, the gap in r²SCAN+rVV10 of a compound of Pb, Bi or Po can be far wider than the real one, as it is in PbTe and Bi₂Te₃.", "With spin–orbit coupling a gap in r²SCAN+rVV10 is usually too narrow, so it needn't be nearer the real one than the gap without."], "structure": {"cell": {"a": 11.745, "c": 13.079}, "sites": [["Bi", "18f", 0.0562, 0.2656, 0.1986], ["Sc", "3a", 0, 0, 0], ["Sc", "3b", 0, 0, 0.5], ["S", "18f", 0.0298, 0.1985, 0.3957], ["S", "18f", 0.0323, 0.1896, 0.8828]], "relaxed_in": "r²SCAN+rVV10", "starting_structure": "a calculated one from the Alexandria database"}, "values": {"mean_charges_e": {"Bi": 1.43, "Sc": 1.87, "S": -1.03}, "mean_basin_volumes_Å3": {"Bi": 23.2, "Sc": 10.1, "S": 30.1}}, "ground_state": {"method": "r²SCAN+rVV10", "program": "our DFT code", "energy_above_hull_meV_per_atom": 62, "magnetic_order": "none"}, "run_times": {"this_property": ["Our DFT code, r²SCAN+rVV10 single point with Bader charges (20 atoms, 81 k-points): 14 s on 16 vCPUs (AMD EPYC)."]}}